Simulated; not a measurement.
{"series": "The ions of Cu(NH3)X, in the gas", "what_changes": "the ligand X", "about": "These values are gathered from the members' own records, and the series may have further members that aren't given here. A pair of members is compared in the methods that have both. The methods disagree on it if two put it in opposite orders, each by more than any stated margin, and it's otherwise too close to tell if one is within that margin. Signs are counted likewise. A percentage is null where the mean size is within the margin. Agreement between methods doesn't show that they're right.", "quantities": [{"quantity": "the vertical ionisation energy, in eV", "methods_and_checks": ["Single points in PySCF, in a triple-zeta basis with diffuse functions (quadruple zeta for CCSD(T)), on ωB97X-D3(BJ) structures, with a shared spin–orbit shift and, unless the value is vertical, zero-point energy. A member may never have been made. The check that follows covers only the members that are marked as within it. On 24 measured vertical ionisation energies of transition metals' compounds (d⁰ and d¹⁰ halides and oxides, metallocenes and two carbonyls), ωB97M-V is off by a mean of 0.22 eV (2.3%), which passes the limit of 5% that was set beforehand, as do its trends."], "members": [{"member": "CuCp(NH3) (X = Cp)", "ωB97M-V": 6.85, "PBE0-D3(BJ)": 6.72, "r²SCAN-D4": 6.61, "B2GP-PLYP-D3(BJ)": 6.84, "CCSD(T)": 6.96}, {"member": "CuCl(NH3) (X = Cl)", "note": "The double hybrid lies 0.75 eV outside the other functionals' range for this value. Either side may be wrong, as where one determinant describes a species badly. In B2GP-PLYP-D3(BJ), CuCl(NH3)⁺ at the neutral's structure slid away from the electronic state that it started in.", "ωB97M-V": 8.95, "PBE0-D3(BJ)": 8.79, "r²SCAN-D4": 8.66, "B2GP-PLYP-D3(BJ)": 9.7, "CCSD(T)": 9.22}, {"member": "Cu(acac)(NH3) (X = acac, acetylacetonato)", "note": "The double hybrid lies 0.75 eV outside the other functionals' range for this value. Either side may be wrong, as where one determinant describes a species badly.", "ωB97M-V": 7.03, "PBE0-D3(BJ)": 6.76, "r²SCAN-D4": 6.58, "B2GP-PLYP-D3(BJ)": 7.78}, {"member": "Cu(nacnac)(NH3) (X = nacnac, N,N'-dimethyl-2,4-pentanediiminato)", "note": "In the reference determinant of B2GP-PLYP-D3(BJ), Cu(nacnac)(NH3)⁺ at the neutral's structure is a mixture of spins (⟨S²⟩ is 0.95, against 0.75 for a pure doublet), which makes B2GP-PLYP-D3(BJ) less sure.", "ωB97M-V": 6.08, "PBE0-D3(BJ)": 5.98, "r²SCAN-D4": 5.89, "B2GP-PLYP-D3(BJ)": 6.25}], "agreement": {"margin": 0.05, "all methods": {"on_each_member's_sign": {"agree": 4, "disagree": 0}, "on_each_pair's_order": {"agree": 5, "disagree": 0, "too_close_to_tell": 1}}, "PBE0-D3(BJ) against ωB97M-V": {"on_each_member's_sign": {"agree": 4, "disagree": 0}, "on_each_pair's_order": {"agree": 5, "disagree": 0, "too_close_to_tell": 1}, "mean_difference": -0.165, "mean_absolute_difference_as_percent_of_the_mean_size": 2.3, "mean_absolute_difference_in_changes_between_members_as_percent_of_their_mean_size": 6.1}, "r²SCAN-D4 against ωB97M-V": {"on_each_member's_sign": {"agree": 4, "disagree": 0}, "on_each_pair's_order": {"agree": 5, "disagree": 0, "too_close_to_tell": 1}, "mean_difference": -0.292, "mean_absolute_difference_as_percent_of_the_mean_size": 4.0, "mean_absolute_difference_in_changes_between_members_as_percent_of_their_mean_size": 9.4}, "B2GP-PLYP-D3(BJ) against ωB97M-V": {"on_each_member's_sign": {"agree": 4, "disagree": 0}, "on_each_pair's_order": {"agree": 6, "disagree": 0}, "mean_difference": 0.415, "mean_absolute_difference_as_percent_of_the_mean_size": 5.8, "mean_absolute_difference_in_changes_between_members_as_percent_of_their_mean_size": 32.5}, "CCSD(T) against ωB97M-V": {"on_each_member's_sign": {"agree": 2, "disagree": 0}, "on_each_pair's_order": {"agree": 1, "disagree": 0}, "mean_difference": 0.19, "mean_absolute_difference_as_percent_of_the_mean_size": 2.4, "mean_absolute_difference_in_changes_between_members_as_percent_of_their_mean_size": 7.6}}}, {"quantity": "the adiabatic ionisation energy, in eV", "methods_and_checks": ["Single points in PySCF, in a triple-zeta basis with diffuse functions (quadruple zeta for CCSD(T)), on ωB97X-D3(BJ) structures, with a shared spin–orbit shift and, unless the value is vertical, zero-point energy. A member may never have been made. Each ion has the lowest form that any start reached. Other isomers weren't searched for, and may lie lower. The check that follows covers only the members that are marked as within it. On 23 measured adiabatic ionisation energies of transition metals' compounds (small oxides, carbonyls, Cp compounds and three monofluorides), ωB97M-V is off by a mean of 0.22 eV (2.9%), which passes the limit of 5% that was set beforehand, as do its trends."], "members": [{"member": "CuCp(NH3) (X = Cp)", "ωB97M-V": 6.73, "PBE0-D3(BJ)": 6.62, "r²SCAN-D4": 6.51, "B2GP-PLYP-D3(BJ)": 6.76, "CCSD(T)": 6.84}, {"member": "CuCl(NH3) (X = Cl)", "note": "The double hybrid lies 0.84 eV outside the other functionals' range for this value. Either side may be wrong, as where one determinant describes a species badly. In B2GP-PLYP-D3(BJ), CuCl(NH3)⁺ slid away from the electronic state that it started in.", "ωB97M-V": 8.9, "PBE0-D3(BJ)": 8.74, "r²SCAN-D4": 8.63, "B2GP-PLYP-D3(BJ)": 9.74, "CCSD(T)": 9.25}, {"member": "Cu(acac)(NH3) (X = acac, acetylacetonato)", "note": "The double hybrid lies 0.65 eV outside the other functionals' range for this value. Either side may be wrong, as where one determinant describes a species badly.", "ωB97M-V": 6.58, "PBE0-D3(BJ)": 6.35, "r²SCAN-D4": 6.22, "B2GP-PLYP-D3(BJ)": 7.23}, {"member": "Cu(nacnac)(NH3) (X = nacnac, N,N'-dimethyl-2,4-pentanediiminato)", "note": "In the reference determinant of B2GP-PLYP-D3(BJ), Cu(nacnac)(NH3)⁺ is a mixture of spins (⟨S²⟩ is 0.92, against 0.75 for a pure doublet), which makes B2GP-PLYP-D3(BJ) less sure.", "ωB97M-V": 5.96, "PBE0-D3(BJ)": 5.9, "r²SCAN-D4": 5.84, "B2GP-PLYP-D3(BJ)": 6.14}], "agreement": {"margin": 0.05, "all methods": {"on_each_member's_sign": {"agree": 4, "disagree": 0}, "on_each_pair's_order": {"agree": 5, "disagree": 1}}, "PBE0-D3(BJ) against ωB97M-V": {"on_each_member's_sign": {"agree": 4, "disagree": 0}, "on_each_pair's_order": {"agree": 6, "disagree": 0}, "mean_difference": -0.14, "mean_absolute_difference_as_percent_of_the_mean_size": 2.0, "mean_absolute_difference_in_changes_between_members_as_percent_of_their_mean_size": 6.2}, "r²SCAN-D4 against ωB97M-V": {"on_each_member's_sign": {"agree": 4, "disagree": 0}, "on_each_pair's_order": {"agree": 6, "disagree": 0}, "mean_difference": -0.243, "mean_absolute_difference_as_percent_of_the_mean_size": 3.4, "mean_absolute_difference_in_changes_between_members_as_percent_of_their_mean_size": 8.6}, "B2GP-PLYP-D3(BJ) against ωB97M-V": {"on_each_member's_sign": {"agree": 4, "disagree": 0}, "on_each_pair's_order": {"agree": 5, "disagree": 1}, "mean_difference": 0.425, "mean_absolute_difference_as_percent_of_the_mean_size": 6.0, "mean_absolute_difference_in_changes_between_members_as_percent_of_their_mean_size": 32.3}, "CCSD(T) against ωB97M-V": {"on_each_member's_sign": {"agree": 2, "disagree": 0}, "on_each_pair's_order": {"agree": 1, "disagree": 0}, "mean_difference": 0.23, "mean_absolute_difference_as_percent_of_the_mean_size": 2.9, "mean_absolute_difference_in_changes_between_members_as_percent_of_their_mean_size": 11.1}}}, {"quantity": "the adiabatic electron affinity, in eV"}, {"quantity": "the peak of the total cross section for ionisation by electrons, in Å²", "methods_and_checks": ["The binary-encounter-Bethe (BEB) model, on PySCF's Hartree–Fock orbitals with its threshold moved to DFT's ionisation energy, or on G₀W₀'s levels from ωB97X-D3(BJ). Both have core potentials beyond Ne. On 1 measured peak cross section of a transition metal's compound, BEB on Hartree–Fock's levels is off by 0.30 Å² (2.0%), but that is too few to judge."], "members": [{"member": "CuCp(NH3) (X = Cp)", "BEB on Hartree–Fock's levels": 17.7, "BEB on G₀W₀'s levels": 20.5}, {"member": "CuCl(NH3) (X = Cl)", "BEB on Hartree–Fock's levels": 9.65, "BEB on G₀W₀'s levels": 10.4}, {"member": "Cu(acac)(NH3) (X = acac, acetylacetonato)", "BEB on Hartree–Fock's levels": 20.2, "BEB on G₀W₀'s levels": 24.5}, {"member": "Cu(nacnac)(NH3) (X = nacnac, N,N'-dimethyl-2,4-pentanediiminato)", "BEB on Hartree–Fock's levels": 27.6, "BEB on G₀W₀'s levels": 33.9}], "agreement": {"BEB on G₀W₀'s levels against BEB on Hartree–Fock's levels": {"on_each_member's_sign": {"agree": 4, "disagree": 0}, "on_each_pair's_order": {"agree": 6, "disagree": 0}, "mean_difference": 3.54, "mean_absolute_difference_as_percent_of_the_mean_size": 18.8, "mean_absolute_difference_in_changes_between_members_as_percent_of_their_mean_size": 32.2}}}, {"quantity": "the mean static electronic polarisability, in Å³", "methods_and_checks": ["ωB97M-V without its VV10 term, in PySCF, with all electrons in x2c-TZVPPall and diffuse functions. The polarisability is the electronic part alone, from the dipole in small static fields. The check that follows covers only the members that are marked as within it. On 16 measured polarisabilities (of hydrides, halides, three metallocenes and OsO4), ωB97M-V is off by a mean of 0.31 Å³ (3.6%), which passes the limit of 6% that was set beforehand, as do its trends."], "members": [{"member": "CuCp(NH3) (X = Cp)", "ωB97M-V": 13.4}, {"member": "CuCl(NH3) (X = Cl)", "ωB97M-V": 7.5}, {"member": "Cu(acac)(NH3) (X = acac, acetylacetonato)", "ωB97M-V": 16.0}, {"member": "Cu(nacnac)(NH3) (X = nacnac, N,N'-dimethyl-2,4-pentanediiminato)", "ωB97M-V": 22.0}]}]}